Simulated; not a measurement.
{"formula": "NdBiO4", "space_group": "P2/c", "property": "Bader charges", "method": {"name": "r²SCAN, with Bader's analysis of the density", "program": "our DFT code", "known_error": "In our tests on ten compounds of lanthanides with 4f in the core, our DFT code's charge on the lanthanide was 0.03 to 0.08 e higher than VASP's, and no other element's differed by more."}, "notes": ["A Bader charge is not an oxidation state: in a salt it's usually smaller, and in an alloy it also counts how the atoms share the space.", "Our own script averages the atoms' charges, and gives any maximum of the density on a bond between two like atoms of a non-metal or metalloid to those atoms.", "The values leave out spin–orbit coupling.", "The remaining notes are on the crystal's structure and ground state.", "Nd is calculated as trivalent, with its 4f electrons held in the core, so their moment and levels are left out. Its PAW file is pslibrary's, regenerated with an added f projector that was set by agreement with VASP.", "The gap in r²SCAN is typically 20 to 30% too narrow, by our tests.", "The ground state's values with spin–orbit coupling are our DFT code's without it, plus the changes that VASP finds in r²SCAN, since our DFT code can't add it with our PAW files that hold 4f electrons in the core."], "structure": {"cell": {"a": 5.391, "b": 5.678, "c": 5.611, "beta": 95.4}, "sites": [["Nd", "2e", 0, 0.2315, 0.25], ["Bi", "2f", 0.5, 0.7012, 0.25], ["O", "4g", 0.2489, 0.0713, 0.5868], ["O", "4g", 0.262, 0.4477, 0.9829]], "relaxed_in": "r²SCAN", "starting_structure": "a calculated one from the Open Quantum Materials Database"}, "values": {"mean_charges_e": {"Nd": 2.28, "Bi": 2.55, "O": -1.21}, "mean_basin_volumes_Å3": {"Nd": 15.9, "Bi": 13.6, "O": 14.0}}, "ground_state": {"method": "r²SCAN", "program": "our DFT code", "energy_above_hull_meV_per_atom": 6, "magnetic_order_without_4f_moments": "none"}, "notes_on_the_results": {"notes": ["The remaining notes are on the crystal's structure and ground state.", "The crystal lies 6 meV per atom above another structure of this formula, one built by analogy with a form of PrBiO₄, in space group P2_1/c."]}, "run_times": {"this_property": ["Our DFT code, r²SCAN single point with Bader charges (12 atoms, 224 k-points): 35 s on 4 vCPUs (Intel Xeon)."]}}